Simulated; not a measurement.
{"formula": "La3AgGeS7", "space_group": "P6_3", "property": "infrared spectrum", "method": {"name": "r²SCAN, from the harmonic vibrations at Γ and the Born charges", "program": "dft", "known_error": "In our tests of r²SCAN on 200 measured infrared and Raman lines of 41 crystals, half of the frequencies were within 1.6% and nine in ten within 7%, soft ones worst, but no intensity was compared with a measurement."}, "notes": ["By symmetry, the optical modes are 12E2, seen in Raman spectra alone; 11A + 11E1, seen in both Raman and infrared spectra; and 12B, seen in neither.", "Only a few kinds of bond are examined in naming a mode's motion, so it may also stretch others.", "The lines are at their harmonic, transverse frequencies. Stability away from Γ wasn't calculated. Intensities are areas, averaged over directions and for a mole of the formula as it's written. A relative one has the largest as 100, and is null where symmetry forbids the line. Brackets give the direction of the field that is absorbed. Only the main shares of the kinetic energy are given.", "The remaining notes are on the crystal's structure and ground state.", "r²SCAN puts Cu's and Ag's filled d levels too high, so such a compound's gap is typically 0.6 to 1.1 eV too narrow, and can close."], "values": {"infrared_active_lines": 22, "strongest_line_cm-1": 207, "its_intensity_km_per_mol": 1558, "total_intensity_km_per_mol": 5053, "highest_polar_longitudinal_frequency_cm-1": 430, "lines": [{"frequency_cm-1": 35, "symmetry": "A (∥ c)", "relative_intensity": 0, "raman_active": true, "kinetic_energy": "Ag 84%"}, {"frequency_cm-1": 54, "symmetry": "A (∥ c)", "relative_intensity": 0, "raman_active": true, "kinetic_energy": "La 83%"}, {"frequency_cm-1": 74, "symmetry": "E1 (⊥ c)", "relative_intensity": 0, "raman_active": true, "kinetic_energy": "La 83%"}, {"frequency_cm-1": 77, "symmetry": "E2", "relative_intensity": null, "raman_active": true, "kinetic_energy": "La 46%, Ag 33%, S 16%"}, {"frequency_cm-1": 85, "symmetry": "E2", "relative_intensity": null, "raman_active": true, "kinetic_energy": "La 56%, S 18%"}, {"frequency_cm-1": 85, "symmetry": "B", "relative_intensity": null, "raman_active": false, "kinetic_energy": "La 61%, Ge 19%, S 19%"}, {"frequency_cm-1": 88, "symmetry": "E1 (⊥ c)", "relative_intensity": 0, "raman_active": true, "kinetic_energy": "Ag 45%, La 39%"}, {"frequency_cm-1": 91, "symmetry": "B", "relative_intensity": null, "raman_active": false, "kinetic_energy": "La 92%"}, {"frequency_cm-1": 92, "symmetry": "E2", "relative_intensity": null, "raman_active": true, "kinetic_energy": "La 55%, Ag 31%"}, {"frequency_cm-1": 102, "symmetry": "E2", "relative_intensity": null, "raman_active": true, "kinetic_energy": "La 78%"}, {"frequency_cm-1": 106, "symmetry": "E1 (⊥ c)", "relative_intensity": 7, "raman_active": true, "kinetic_energy": "La 37%, S 28%, Ge 28%"}, {"frequency_cm-1": 112, "symmetry": "B", "relative_intensity": null, "raman_active": false, "kinetic_energy": "Ag 96%"}, {"frequency_cm-1": 118, "symmetry": "A (∥ c)", "relative_intensity": 3, "raman_active": true, "kinetic_energy": "S 47%, Ge 30%, La 22%", "motion": "shifts GeS₄ groups"}, {"frequency_cm-1": 122, "symmetry": "E2", "relative_intensity": null, "raman_active": true, "kinetic_energy": "La 48%, Ge 26%, S 23%"}, {"frequency_cm-1": 124, "symmetry": "E1 (⊥ c)", "relative_intensity": 20, "raman_active": true, "kinetic_energy": "La 59%, S 17%"}, {"frequency_cm-1": 125, "symmetry": "B", "relative_intensity": null, "raman_active": false, "kinetic_energy": "La 80%"}, {"frequency_cm-1": 144, "symmetry": "B", "relative_intensity": null, "raman_active": false, "kinetic_energy": "La 52%, S 26%, Ge 22%"}, {"frequency_cm-1": 149, "symmetry": "A (∥ c)", "relative_intensity": 9, "raman_active": true, "kinetic_energy": "La 83%, S 17%"}, {"frequency_cm-1": 162, "symmetry": "A (∥ c)", "relative_intensity": 38, "raman_active": true, "kinetic_energy": "S 70%, La 27%"}, {"frequency_cm-1": 163, "symmetry": "E1 (⊥ c)", "relative_intensity": 14, "raman_active": true, "kinetic_energy": "S 90%"}, {"frequency_cm-1": 164, "symmetry": "E2", "relative_intensity": null, "raman_active": true, "kinetic_energy": "S 95%", "motion": "turns GeS₄ groups"}, {"frequency_cm-1": 178, "symmetry": "E1 (⊥ c)", "relative_intensity": 0, "raman_active": true, "kinetic_energy": "S 88%"}, {"frequency_cm-1": 186, "symmetry": "B", "relative_intensity": null, "raman_active": false, "kinetic_energy": "S 91%"}, {"frequency_cm-1": 186, "symmetry": "A (∥ c)", "relative_intensity": 14, "raman_active": true, "kinetic_energy": "S 81%, La 18%"}, {"frequency_cm-1": 195, "symmetry": "E2", "relative_intensity": null, "raman_active": true, "kinetic_energy": "S 94%"}, {"frequency_cm-1": 197, "symmetry": "E1 (⊥ c)", "relative_intensity": 25, "raman_active": true, "kinetic_energy": "S 93%", "motion": "bends GeS₄ groups"}, {"frequency_cm-1": 205, "symmetry": "A (∥ c)", "relative_intensity": 11, "raman_active": true, "kinetic_energy": "S 87%"}, {"frequency_cm-1": 206, "symmetry": "E2", "relative_intensity": null, "raman_active": true, "kinetic_energy": "S 94%"}, {"frequency_cm-1": 207, "symmetry": "E1 (⊥ c)", "relative_intensity": 100, "raman_active": true, "kinetic_energy": "S 84%"}, {"frequency_cm-1": 211, "symmetry": "B", "relative_intensity": null, "raman_active": false, "kinetic_energy": "S 96%"}, {"frequency_cm-1": 219, "symmetry": "E2", "relative_intensity": null, "raman_active": true, "kinetic_energy": "S 97%"}, {"frequency_cm-1": 225, "symmetry": "B", "relative_intensity": null, "raman_active": false, "kinetic_energy": "S 96%"}, {"frequency_cm-1": 246, "symmetry": "A (∥ c)", "relative_intensity": 14, "raman_active": true, "kinetic_energy": "S 86%", "motion": "bends GeS₄ groups"}, {"frequency_cm-1": 253, "symmetry": "E2", "relative_intensity": null, "raman_active": true, "kinetic_energy": "S 87%"}, {"frequency_cm-1": 259, "symmetry": "B", "relative_intensity": null, "raman_active": false, "kinetic_energy": "S 87%"}, {"frequency_cm-1": 270, "symmetry": "B", "relative_intensity": null, "raman_active": false, "kinetic_energy": "S 98%", "motion": "stretches Ag–S"}, {"frequency_cm-1": 271, "symmetry": "E1 (⊥ c)", "relative_intensity": 10, "raman_active": true, "kinetic_energy": "S 91%"}, {"frequency_cm-1": 282, "symmetry": "A (∥ c)", "relative_intensity": 2, "raman_active": true, "kinetic_energy": "S 97%", "motion": "stretches Ag–S"}, {"frequency_cm-1": 292, "symmetry": "E2", "relative_intensity": null, "raman_active": true, "kinetic_energy": "S 89%", "motion": "stretches Ag–S"}, {"frequency_cm-1": 293, "symmetry": "E1 (⊥ c)", "relative_intensity": 1, "raman_active": true, "kinetic_energy": "S 89%", "motion": "stretches Ag–S"}, {"frequency_cm-1": 360, "symmetry": "B", "relative_intensity": null, "raman_active": false, "kinetic_energy": "S 99%", "motion": "stretches Ge–S symmetrically"}, {"frequency_cm-1": 360, "symmetry": "A (∥ c)", "relative_intensity": 0, "raman_active": true, "kinetic_energy": "S 99%", "motion": "stretches Ge–S symmetrically"}, {"frequency_cm-1": 367, "symmetry": "E1 (⊥ c)", "relative_intensity": 35, "raman_active": true, "kinetic_energy": "S 70%, Ge 30%", "motion": "stretches Ge–S antisymmetrically"}, {"frequency_cm-1": 380, "symmetry": "E2", "relative_intensity": null, "raman_active": true, "kinetic_energy": "S 68%, Ge 31%", "motion": "stretches Ge–S antisymmetrically"}, {"frequency_cm-1": 417, "symmetry": "A (∥ c)", "relative_intensity": 18, "raman_active": true, "kinetic_energy": "S 72%, Ge 28%", "motion": "stretches Ge–S antisymmetrically"}, {"frequency_cm-1": 419, "symmetry": "B", "relative_intensity": null, "raman_active": false, "kinetic_energy": "S 71%, Ge 29%", "motion": "stretches Ge–S antisymmetrically"}]}, "structure": {"cell": {"a": 10.502, "c": 5.877}, "sites": [["Ag", "2a", 0, 0, 0], ["La", "6c", 0.1238, 0.359, 0.0424], ["Ge", "2b", "1/3", "2/3", 0.6284], ["S", "2b", "1/3", "2/3", 0.2566], ["S", "6c", 0.0908, 0.2646, 0.5275], ["S", "6c", 0.1114, 0.5892, 0.7787]], "relaxed_in": "r²SCAN", "starting_structure": "a calculated one from the Materials Project"}, "ground_state": {"method": "r²SCAN", "program": "dft", "energy_above_hull_meV_per_atom": 0, "magnetic_order": "none"}, "notes_on_the_results": {"notes": ["The Born charges, as means over directions and each element's atoms, are 0.54 for Ag, 4.21 for La, 2.95 for Ge and −2.30 for S. A line's dipole needn't follow from the mean Born charges, since their principal values run from 3.41 to 5.02 for La and from −2.87 to −1.66 for S."]}, "run_times": {"this_property": ["r²SCAN DFPT Γ-point phonons, permittivity and Born charges with their ground state (24 atoms, 45 k-points, further k-points of its own for the field's response): 3.4 min on 16 vCPUs (AMD EPYC)."]}}